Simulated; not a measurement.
{"conductor": "Ag (fcc)", "boundary": "Σ3 (22-1)/(001)[1-10] asymmetric tilt boundary", "disorientation_deg": 60.0, "series": ["The resistance of grain boundaries in Ag (fcc): the misorientation of the (111) twin, on other planes through [1-10]", "The resistance of the Σ3 (22-1)/(001)[1-10] asymmetric tilt boundary in cubic conductors"], "method": "Landauer transmission at zero bias between two semi-infinite perfect crystals, from plane-wave PAW DFT in our DFT code, in r²SCAN, PBEsol and LAK (the meta-GGA of Lebeda, Aschebrock and Kümmel), all on one structure. The junction's potential comes from a slab of 71 atoms, with about 15 Å or more of each crystal, k-points that span 38 Å or more, a Gaussian smearing of 0.1 eV and no search for lower electronic states. Each crystal's potential comes from a bulk run of its own. The plane waves fade out smoothly around 420 eV in r²SCAN, 330 eV in PBEsol and 570 eV in LAK. The conductance per area, G, is averaged over the electrons' energies at 300 K, with the atoms at rest, and is summed over 984 inequivalent k-points in r²SCAN, which the program refined. With G₁ and G₂ the perfect crystals' ballistic conductances, the specific resistance is 1/G − (1/G₁ + 1/G₂)/2, a formula that takes the arriving electrons' directions to be randomised. 1 fΩ m² is 10⁻¹⁵ Ω m². In r²SCAN, PBEsol and LAK we left out the program's second self-consistent run, at 300 K and on refined k-points.", "structure_found_by": "The clean boundary is flat, ordered and at 0 K. 1,331 trials on interatomic potentials, ranked by the learned potential PET-MAD, proposed its forms. r²SCAN relaxed the best in a periodic bicrystal, whose boundaries are about 15 Å apart, and this is the lowest that ended soundly, or the simplest that ties with it. It was then set between two perfect crystals at r²SCAN's lattice, which were held at the offset of that bicrystal's grains, and r²SCAN relaxed the 19 Å between them again, in a slab with about 7 Å or more of each.", "tests": "On 15 ordered grain boundaries in 11 conductors, 25 Å of each crystal in the slab changed the resistance by at most 0.5%. Relaxing a region about 10 Å thicker around each of those boundaries changed its resistance by at most 2%. As a second code, SIESTA with TBtrans repeated 200 of our smaller ordered boundaries in PBEsol, on the same structures and by the same formula. Of those, 95 had a guest, and 183 were drawn at random. It gave no result on 2 more. Our DFT code's whole resistance differed from SIESTA's by a median 1.3%, and by at most 20%.", "lab_check": "This method missed its lab check. As a share of what measured polycrystals show for each boundary crossed, which is itself uncertain by up to twofold, the median resistance of clean coincidence boundaries was about 90% in Al, 20% in Cu and 20% in Ni. Against less certain measurements it was about 50% in Au and 80% in Mo. Aluminium's coherent twin resisted 9 times as much as in its one measurement, in each of two programs. Earlier studies by this method missed too, as real boundaries in bulk metals resisted more than the calculated ones.", "results": {"r²SCAN": {"specific_resistance_fOhm_m2": 0.124, "conductance_per_fOhm_m2": 0.7841, "perfect_crystal's_ballistic_conductance_per_fOhm_m2": {"lower grain": 0.881, "upper grain": 0.857}, "percent_of_channels_reflected": {"lower grain": 11.0, "upper grain": 8.48}, "percent_that_must_reflect_for_want_of_a_channel_at_the_same_wavevector_of_this_cell": {"lower grain": 5.0, "upper grain": 3.0}, "program's_estimate_of_the_k_sum's_error_in_the_conductance_percent": 0.2}, "PBEsol": {"specific_resistance_fOhm_m2": 0.134, "conductance_per_fOhm_m2": 0.7747, "perfect_crystal's_ballistic_conductance_per_fOhm_m2": {"lower grain": 0.877, "upper grain": 0.852}, "percent_of_channels_reflected": {"lower grain": 11.7, "upper grain": 9.1}, "percent_that_must_reflect_for_want_of_a_channel_at_the_same_wavevector_of_this_cell": {"lower grain": 6.0, "upper grain": 3.0}, "program's_estimate_of_the_k_sum's_error_in_the_conductance_percent": 0.3}, "LAK": {"specific_resistance_fOhm_m2": 0.118, "conductance_per_fOhm_m2": 0.7885, "perfect_crystal's_ballistic_conductance_per_fOhm_m2": {"lower grain": 0.883, "upper grain": 0.856}, "percent_of_channels_reflected": {"lower grain": 10.7, "upper grain": 7.92}, "percent_that_must_reflect_for_want_of_a_channel_at_the_same_wavevector_of_this_cell": {"lower grain": 5.0, "upper grain": 2.0}, "program's_estimate_of_the_k_sum's_error_in_the_conductance_percent": 0.2}}, "range_across_methods_as_percent_of_their_mean": 12.9, "resistivity_that_one_such_boundary_across_a_line_every_10_nm_would_add_uOhm_cm": {"r²SCAN": 1.24, "PBEsol": 1.34, "LAK": 1.18}, "copper_calculated_likewise": {"boundary": "Σ3 (22-1)/(001)[1-10] asymmetric tilt boundary", "specific_resistance_fOhm_m2": {"r²SCAN": 0.126, "PBEsol": 0.126, "LAK": 0.128}, "this_boundary's_over_that": {"r²SCAN": 0.98, "PBEsol": 1.1, "LAK": 0.92}}, "the_boundary": {"about": "In r²SCAN, for the clean boundary in the periodic bicrystal. A bond joins atoms within 3.5 Å. An atom is disturbed if its neighbours lie, as a root mean square, over a tenth of the shortest bond from their places in either grain.", "lattice_constants_A": [4.105, 4.105, 4.105], "energy_J_m2": 0.368, "excess_volume_A3_per_A2": 0.22, "repeat's_area_A2": 25.3, "the_boundary's_plane_is": "no mirror or glide plane", "disturbed_atoms_per_nm2": 27.7, "net_bonds_missing_per_nm2": 7.9, "shortest_distances_A": {"bicrystal": {"Ag–Ag": 2.78}, "bulk": {"Ag–Ag": 2.9}}}, "its_electrons": {"method": "r²SCAN", "percent_reflected_at_0.15_eV_below_the_Fermi_level_at_it_and_0.15_eV_above": [8.6, 9.8, 11], "least_and_most_Bader_charge_e": {"between_the_crystals": {"Ag": [-0.02, 0.02]}, "in_the_lower_crystal": {"Ag": 0.0}}}, "structure": {"repeat_in_the_plane_A": [[2.9027, 0.0, 0.0], [0.0, 8.7081, 0.0]], "lower_crystal": {"fills_the_heights_below_A": 6.007, "vectors_A": [[-2.9027, 0.0, 0.0], [0.0, -8.7081, 0.0], [1.4514, -2.4189, 0.6842]], "atoms_A": [["Ag", 2.177, 5.564, 8.402]]}, "atoms_between_A": [["Ag", 0.726, 4.11, 6.348], ["Ag", 2.177, 1.706, 7.035], ["Ag", 0.726, 7.978, 7.692], ["Ag", 2.177, 5.55, 8.395], ["Ag", 0.726, 3.171, 9.111], ["Ag", 2.177, 0.701, 9.732], ["Ag", 0.726, 6.972, 10.415], ["Ag", 2.177, 4.673, 11.241], ["Ag", 0.726, 2.146, 11.737], ["Ag", 2.177, 8.287, 12.426], ["Ag", 0.726, 6.132, 13.696], ["Ag", 2.177, 3.567, 13.796], ["Ag", 0.726, 1.044, 14.307], ["Ag", 2.177, 7.933, 15.938], ["Ag", 2.177, 5.14, 16.092], ["Ag", 2.177, 2.29, 16.325], ["Ag", 0.726, 6.591, 18.14], ["Ag", 0.726, 0.7, 18.16], ["Ag", 0.726, 3.737, 18.251], ["Ag", 2.177, 2.204, 20.216], ["Ag", 2.177, 8.019, 20.236], ["Ag", 2.177, 5.154, 20.26], ["Ag", 0.726, 3.665, 22.281], ["Ag", 0.726, 0.769, 22.288], ["Ag", 0.726, 6.581, 22.309], ["Ag", 2.177, 5.115, 24.35], ["Ag", 2.177, 8.027, 24.355], ["Ag", 2.177, 2.219, 24.347]], "upper_crystal": {"fills_the_heights_above_A": 25.381, "vectors_A": [[2.9027, 0.0, 0.0], [0.0, 2.9027, 0.0], [-1.4514, -1.4514, 2.0525]], "atoms_A": [["Ag", 0.726, -2.139, 22.302]]}}, "run_times": ["r²SCAN relaxation between two leads, in our DFT code (47 atoms): 107 s on 16 vCPUs (AMD EPYC 9755).", "r²SCAN transmission in our DFT code (71 atoms): 1,972 s on 16 vCPUs (AMD EPYC 9755).", "PBEsol transmission in our DFT code (71 atoms): 1,016 s on 16 vCPUs (AMD EPYC 9755).", "LAK transmission in our DFT code (71 atoms): 2,888 s on 16 vCPUs (AMD EPYC 9755)."]}